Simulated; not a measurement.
{"fragment": "Al(CH3)2", "formula": "AlC2H6", "covered_by": "Cu*, 32 in the cell, or 21.9 a nm²", "face": "θ-CuAl₂(001)", "about": "Part of a network of reactions for the thermal atomic layer deposition of CuAl2 on itself. The slab was cut from the crystal at rev-vdW-DF2's lattice (a = 6.044, c = 4.870 Å), and is 7.1 Å thick, with its lowest 55% of atoms held and Al outermost. In rev-vdW-DF2 it had the lowest surface energy of 29 endings of 9 low-index faces that aren't polar, each in its smallest cell, at chemical potentials midway between those of the film's equilibria with its two neighbouring solids. In rev-vdW-DF2's tests of this slab with Cl, CO and an adatom, a finer k-mesh than the energies' moved an energy of adsorption by up to 0.07 eV (5.8%), a wider cell (where the site was the same) by 0.02 eV (1.8%), and more held layers by 0.10 eV (8.0%), where the percentages are of those energies' mean size. The film is taken to be this form of the crystal, though it may grow in another, or be amorphous.", "method": "Plane-wave PAW DFT in our DFT code. rev-vdW-DF2 made the structures and vibrations, from starts that learned potentials proposed, and r²SCAN+rVV10, optB88-vdW and RPBE are single points on those structures. optB88-vdW is close kin to rev-vdW-DF2, so their agreement shows little. RPBE has no dispersion, so it binds large fragments too weakly, to the slab and to each other. A star marks what is adsorbed. Energies are electronic, with no zero-point energy unless they say so. PET-MAD ran with D3 dispersion. The slab is Al64Cu24, with its lowest 48 atoms held, in a cell of 1.46 nm² by 27.5 Å, with a dipole correction. Its k-mesh is 3×3 for structures and 3×3 for energies, which are extrapolated from a Gaussian smearing of 0.2 eV. Each energy had a search for lower electronic states. rev-vdW-DF2's also tested for a magnet, and the other methods have spin only where it found one. In a bond or a structure the slab's atoms are marked (s) and the layer's (l), and z is from the slab's highest atom under the layer alone. Atoms count as bonded within 1.22 times the sum of their covalent radii plus 0.1 Å, and hollows of different stacking aren't told apart. Wavenumbers are with the slab held still, so by the reduced mass the stretch of a bond to one of its atoms is too low, by up to about half where that atom is much the lighter. The layer is held still too, so the stretch of a heavy atom's bond to one of its light atoms can be several times too low. The layer serves as the surface. Its atoms stay near their places in the lowest arrangement found in which all touch the slab, and none of the slab's moves by over about 1.8 Å. Each energy is taken against that layer alone. Whatever the equation names is added to the whole layer. Whether such a layer would form, or last at a process's temperature, isn't tested here.", "the_layer_alone_in_rev-vdW-DF2": {"copies_by_their_bonds": {"Cu to 2 Al": 9, "Cu to 4 Al and 1 Cu": 8, "Cu to 1 Al": 6, "Cu to 3 Al": 5, "Cu to 7 Al and 1 Cu": 2, "Cu to 6 Al and 1 Cu": 1, "Cu to 6 Al and 2 Cu": 1}, "contacts_of_bonding_length_between_copies": {"Cu–Cu": 73}, "it_rebuilds_the_face": "It moves atoms of the slab by up to about 1.6 Å."}, "known_errors": ["Against 9 binding energies of H, O and small molecules on Ru, Rh and Ir, derived from measurements, the mean absolute error was 0.33 eV (29% of the mean size) in rev-vdW-DF2, 0.49 (43%) in r²SCAN+rVV10, 0.33 (29%) in optB88-vdW and 0.29 (25%) in RPBE. In rev-vdW-DF2, all of them were too strong. RPBE's error is mostly that of NH₃ and two alkanes, which it binds too weakly or not at all. In rev-vdW-DF2, 7 differences between them of over 0.2 eV (0.61 on average) were 25% off, and 100% had the right sign. So rev-vdW-DF2 missed our pass mark (0.2 eV and 25%, with differences under 50% off and 85% right in sign). Trends between faces are barely tested. No measured case had a halogen, a precursor or a large ligand, or was on Mo or a compound.", "In all 26 whole reactions that were checked against tabulated enthalpies (of metal halides, carbonyls and RuO₄), all four methods put the way from the gaseous precursor to the film too far uphill, by a mean 1.6 to 1.9 eV a molecule (47% to 57% of the mean size). Their spread doesn't show this error, and how it's shared among the steps is unknown.", "That check is of clean faces. Among spectators only two values were checked, water's binding among O on Ru and CO's barrier to burning among O on Rh (with 0.44 of a layer, against the measured 0.5), and the mean absolute error was 0.18 eV (20% of the mean size) in rev-vdW-DF2, 0.33 (37%) in r²SCAN+rVV10, 0.18 (21%) in optB88-vdW and 0.27 (30%) in RPBE. These are too few for a pass.", "A lower arrangement may exist. A fragment that is no step's reactant has seldom had such a start.", "Of 161 random states and tops on covered faces, a search twice as long from another seed found one lower by over 0.1 eV for 29 (18%), by 1.12 eV at most, and only a higher one for 25. It found one for 1 of the 2 that had none.", "In 14 random cases with no spin in the narrower cells, VASP's r²SCAN+rVV10 gave the saddles' heights over their two ends within 0.008 eV of this program's on average (1.0% of their mean size), and 0.04 eV at worst."], "search": "The learned potential PET-MAD relaxed 112 starts, and then 64 changes to the lowest. Another learned potential relaxed the lowest again, with more starts. DFT relaxed 5 of the proposed structures.", "reaction": "Al(solid) + 2 CH4(g) → Al(CH3)2* + H2(g)", "its_energy_eV": {"covered": {"rev-vdW-DF2": -0.07, "r²SCAN+rVV10": -0.34, "optB88-vdW": -0.17, "RPBE": 0.71, "range": "1.05 eV, 326% of their mean size (0.27 eV without RPBE)", "signs": "differ, but only by RPBE's"}, "clean": {"rev-vdW-DF2": 0.77, "r²SCAN+rVV10": 0.75, "optB88-vdW": 0.66, "RPBE": 1.39}}, "rise_from_the_clean_face_eV": {"rev-vdW-DF2": -0.85, "r²SCAN+rVV10": -1.09, "optB88-vdW": -0.83, "RPBE": -0.68, "range": "0.41 eV, 48% of their mean size (0.26 eV without RPBE)", "signs": "agree"}, "in_rev-vdW-DF2": {"bonded": "Al to 5 Cu; C to 1 Cu", "bonded_on_the_clean_face": "Al to 4 Al and 1 Cu; C to 1 Al", "bonds_to_the_slab_Å": {"Al1–Cu(l)": [2.45, 2.49, 2.55, 2.73, 2.78], "C6–Cu(l)": [2.27]}, "own_bonds_Å": {"Al1–C2": 2.0, "C2–H3": 1.1, "C2–H4": 1.1, "C2–H5": 1.11, "Al1–C6": 2.04, "C6–H7": 1.1, "C6–H8": 1.12, "C6–H9": 1.1}, "bader_charge_e": 0.56, "bader_charges_e": {"Al1": 1.91, "C2": -0.71, "H3": 0.01, "H4": 0.02, "H5": -0.01, "C6": -0.71, "H7": 0.02, "H8": 0.01, "H9": 0.02}, "work_function_eV": {"the_layer_alone": 4.65, "with_it": 4.34}, "wavenumbers_cm-1": "68 76 79 109 162 181 206 215 245 505 517 579 589 599 670 1188 1202 1345 1362 1382 1395 2807 2827 2934 2935 2998 3000", "structure_Å": "Al1 0.00 0.00 3.62; C2 -1.15 1.19 4.75; H3 -0.52 1.69 5.51; H4 -1.87 0.53 5.26; H5 -1.78 1.98 4.29; C6 1.25 -1.04 4.86; H7 1.57 -0.30 5.61; H8 2.16 -1.66 4.65; H9 0.56 -1.75 5.34; Cu(l) 2.05 -1.10 2.74; Cu(l) -1.43 -1.79 2.13; Cu(l) -1.00 1.93 2.30; Cu(l) 1.76 1.46 2.05; Cu(l) 0.01 0.00 1.18"}, "doubts": ["Some of these results are doubtful; see the notes after them."], "notes_on_the_results": {"doubts": ["Al(CH3)2* moves distant atoms of the slab or the layer by up to 1.44 Å, so its energy may include a change of the face itself.", "In rev-vdW-DF2 2 of 5 starts of Al(CH3)2* didn't stay as they were. The lowest of those moved an atom of the surface by 1.7 Å, 0.29 eV below the given state, which may be short-lived.", "The layer itself may not last. In rev-vdW-DF2 a structure of it in which one of the slab's atoms left its site lay 0.98 eV lower, and was set aside."]}, "run_times": ["a search for a fragment's layers with the learned potential PET-MAD (123 atoms): 3,510 s on 16 vCPUs (AMD EPYC).", "anneals by molecular dynamics, and relaxations with a learned potential, and not DFT (120 atoms): 101 s on one shared H100.", "relaxations with a learned potential, and not DFT, 2 runs (120 to 129 atoms): 2 to 52 s each on one shared H100.", "rev-vdW-DF2 relaxation of a slab in our DFT code, 9 runs (120 to 129 atoms): 137 to 1,213 s each on 32 vCPUs (AMD EPYC, Intel Xeon).", "rev-vdW-DF2 single point on a slab in our DFT code, with a search for lower electronic states, 7 runs (120 to 129 atoms): 61 to 1,580 s each on 16 vCPUs (AMD EPYC, Intel Xeon).", "a search for a fragment's poses with the learned potential PET-MAD (129 atoms): 1,030 s on 16 vCPUs (AMD EPYC).", "r²SCAN+rVV10 single point on a slab in our DFT code, with a search for lower electronic states, 3 runs (120 to 129 atoms): 253 to 361 s each on 16 vCPUs (AMD EPYC).", "optB88-vdW single point on a slab in our DFT code, with a search for lower electronic states, 3 runs (120 to 129 atoms): 73 to 166 s each on 16 vCPUs (AMD EPYC, Intel Xeon).", "RPBE single point on a slab in our DFT code, with a search for lower electronic states, 3 runs (120 to 129 atoms): 138 to 226 s each on 16 vCPUs (Intel Xeon).", "rev-vdW-DF2 force constants of an adsorbate by finite differences in our DFT code, 2 runs (129 atoms): 1,078 to 1,182 s each on 16 vCPUs (AMD EPYC).", "rev-vdW-DF2 relaxation of a slab in our DFT code (120 atoms): 240 s on 16 vCPUs (Intel Xeon)."]}